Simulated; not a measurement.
{"formula": "EuAu2Si2", "space_group": "I4/mmm", "property": "Bader charges", "method": {"name": "r²SCAN, with Bader's analysis of the density", "program": "our DFT code", "known_error": "In our tests on over 100 crystals, our DFT code's and VASP's mean charges of an element differed by 0.01 e in the median, and by about 0.3 e at most, in perchlorates, where our DFT code's match a calculation with all the electrons."}, "notes": ["A Bader charge is not an oxidation state: in a salt it's usually smaller, and in an alloy it also counts how the atoms share the space.", "Our own script averages the atoms' charges, and gives any maximum of the density on a bond between two like atoms of a non-metal or metalloid to those atoms.", "Electrons between the atoms, as in an electride, count as an atom's unless the density has a maximum there.", "The values leave out spin–orbit coupling.", "The remaining notes are on the crystal's structure and ground state.", "r²SCAN puts Eu's filled 4f levels too high, which narrows the gap of a compound of divalent Eu or closes it, and its volume can be 5% too small.", "r²SCAN can choose the wrong magnetic order in a metal."], "values": {"mean_charges_e": {"Eu": 1.42, "Au": -0.85, "Si": 0.14}, "mean_basin_volumes_Å3": {"Eu": 18.8, "Au": 22.3, "Si": 16.3}}, "structure": {"cell": {"a": 4.353, "c": 10.139}, "sites": [["Eu", "2a", 0, 0, 0], ["Au", "4d", 0, 0.5, 0.25], ["Si", "4e", 0, 0, 0.385]], "relaxed_in": "r²SCAN", "starting_structure": "a measured one from the Crystallography Open Database"}, "ground_state": {"method": "r²SCAN", "program": "our DFT code", "energy_above_hull_meV_per_atom": 0, "magnetic_order": "antiferromagnetic"}, "notes_on_the_results": {"notes": ["The remaining notes are on the crystal's structure and ground state.", "Spin–orbit coupling takes the ground state's density of states at the Fermi level from 0.47 to 0.58 per eV per atom."]}, "run_times": {"this_property": ["Our DFT code, r²SCAN single point with Bader charges (10 atoms, 512 k-points, spin-polarised): 48 s on 16 vCPUs (AMD EPYC)."]}}